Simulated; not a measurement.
{"material": "amorphous Si₇₆Al₂₄ oxynitride with 13% N", "family": "silicate glasses and oxynitrides", "design": {"base": "Si", "second": "Al", "second_percent": 24, "third": null, "third_percent": 0, "fourth": null, "fourth_percent": 0, "nitrogen": 13}, "nominal_atomic_percent": {"Al": 8.68, "N": 8.3, "O": 55.54, "Si": 27.48}, "method": "One cell of this glass, which learned potentials quenched from the melt and DFT then relaxed. One cell's values scatter about the glass's. Springs kept the hot anions from pairing. So fast a quench leaves more disorder than a real glass has, and the composition may really crystallise or unmix. VASP then calculated the cells in r²SCAN+rVV10 at one k-point, without spin. A cell counts as relaxed if no force is over 0.15 eV/Å. A learned potential proposes how the ions follow a strain or a field, and directions in which it slides are pinned. That can leave one cell's modulus a fifth too high. The moduli are Voigt's averages, an upper bound. Neighbours are counted within 1.32 times the cation's usual distance to its three nearest anions, and their means are over the cations. The mean bond length averages each kind of bond's median. The formation energy is from the elements' crystals and molecules, whose runs had their own cutoff and k-meshes, with no correction. The electrons' responses are plain r²SCAN's. The spectrum is of independent electrons on a finer mesh, with the empty bands raised by HSE06's shift. Tauc's line is fitted where α is 30,000 to 200,000 per cm, and no gap is given where it ends well below the cells' lowest transitions. The index is at 633 nm, from ε∞ in a finite field, with that spectrum's dispersion.", "check_against_measurements": {"summary": "Against measurements on dense films and bulk glasses of oxides and oxynitrides, this method's mean error, and its root-mean-square error in a change, were: density 1% low and 5% (45 cases); Young's modulus 18% low and 21% (29 cases); index 1% high and 3% (34 cases); dielectric constant κ 3% low and 37% (76 cases); Tauc gap 13% low and 23% (31 cases, and 1 with no value). Over amorphous materials of all sorts, they were 1% high and 2% for 50 bond lengths, and 1% high and 13% for 53 coordination numbers. No formation energy or thermal conductivity was compared.", "properties": {"density": {"bar": "met", "least_change_taken_as_resolved": "12%"}, "Young's modulus": {"bar": "missed, with an error in a change of 21% (23% among films), against a bar of 11% and 64% for predicting no change", "least_change_taken_as_resolved": "26%"}, "refractive index": {"bar": "missed, with an error in a change of 4.1% among films, against a bar of 3.5% and 19% for predicting no change", "least_change_taken_as_resolved": "7%"}, "dielectric constant κ": {"bar": "missed, with an error in a change of 37% (45% among films), against a bar of 15% and 90% for predicting no change", "least_change_taken_as_resolved": "57%"}, "Tauc gap": {"bar": "missed, with an error in a change of 23%, against a bar of 9% and 39% for predicting no change", "least_change_taken_as_resolved": "26%"}, "mean bond length": {"bar": "missed, with an error in a change of 2.7% among films, against a bar of 2% and 22% for predicting no change", "least_change_taken_as_resolved": "4%"}, "mean coordination number": {"bar": "missed, with an error in a change of 13% (15% among films), against a bar of 10% and 69% for predicting no change", "least_change_taken_as_resolved": "17%"}}}, "atoms_in_the_cell": {"Al": 8, "N": 8, "O": 54, "Si": 27}, "density_g_per_cm3": 2.401, "youngs_modulus_gpa": 94.079, "mean_coordination": 3.971, "mean_bond_length_angstrom": 1.661, "formation_energy_ev_per_atom": -2.692, "static_dielectric_constant": 4.925, "refractive_index": 1.554, "tauc_gap_ev": 5.755, "bulk_modulus_gpa": 59.267, "shear_modulus_gpa": 38.075, "electronic_dielectric_constant": 2.382, "hse06_gap_between_levels_at_gamma_ev": 5.203, "failures": [], "structure_from_the_learned_potential": {"cubic_cell_side_angstrom": 11.065, "positions_angstrom": {"Al": [[5.558, 9.206, 4.371], [1.641, 2.997, 9.812], [9.001, 6.36, 8.929], [7.02, 4.788, 0.113], [2.207, 0.034, 8.283], [2.39, 3.762, 1.677], [8.531, 10.356, 4.952], [8.248, 4.567, 2.966]], "N": [[9.198, 4.858, 7.788], [2.321, 6.576, 9.566], [0.975, 0.085, 6.879], [4.375, 6.454, 0.363], [2.03, 0.05, 4.227], [1.937, 2.267, 2.615], [0.624, 4.34, 9.13], [3.963, 10.665, 8.096]], "O": [[2.629, 4.453, 6.009], [6.034, 2.358, 3.418], [8.579, 3.05, 3.697], [0.174, 9.457, 0.508], [5.284, 10.317, 5.647], [5.653, 7.587, 5.011], [8.184, 7.884, 8.594], [5.535, 4.223, 10.479], [1.215, 1.957, 0.111], [4.448, 8.27, 9.514], [7.055, 6.331, 0.813], [10.861, 0.52, 1.919], [0.556, 4.685, 4.209], [9.025, 2.301, 9.174], [10.242, 10.688, 4.783], [10.556, 6.765, 9.593], [1.888, 1.902, 8.349], [7.284, 9.483, 3.695], [2.111, 8.667, 3.035], [6.862, 3.442, 8.313], [8.148, 9.425, 6.375], [5.077, 10.568, 10.642], [10.767, 2.799, 7.161], [7.708, 0.766, 4.766], [4.666, 3.293, 6.906], [6.872, 11.058, 1.533], [1.313, 5.097, 1.786], [4.32, 4.025, 1.788], [2.864, 3.93, 10.916], [0.864, 8.856, 5.299], [8.273, 4.863, 10.006], [5.161, 6.588, 2.766], [9.484, 0.326, 10.881], [2.723, 8.546, 0.382], [8.935, 9.568, 1.697], [0.422, 5.478, 6.688], [5.217, 1.823, 0.929], [6.264, 8.589, 1.417], [1.854, 10.499, 9.86], [8.573, 10.645, 8.638], [2.093, 6.689, 4.897], [4.391, 9.9, 3.184], [0.111, 7.072, 3.257], [4.905, 4.966, 4.803], [9.729, 5.119, 2.274], [3.686, 2.546, 4.566], [7.293, 5.65, 3.915], [2.244, 10.824, 1.482], [6.216, 9.734, 8.192], [7.036, 3.815, 1.599], [6.981, 3.061, 5.744], [7.05, 1.103, 10.227], [6.118, 1.14, 7.337], [1.328, 2.26, 5.424]], "Si": [[5.814, 6.199, 4.213], [8.369, 3.75, 8.751], [0.115, 5.476, 2.828], [10.788, 4.355, 7.643], [7.907, 9.325, 7.938], [1.212, 1.211, 1.537], [4.834, 9.78, 9.251], [0.862, 5.958, 9.54], [10.075, 10.479, 0.997], [1.726, 9.76, 0.183], [7.347, 9.613, 2.063], [2.284, 1.774, 4.215], [3.381, 7.432, 10.441], [5.726, 7.041, 1.342], [0.688, 10.475, 5.307], [2.82, 10.108, 3.08], [4.261, 4.768, 0.167], [1.418, 5.317, 5.428], [5.66, 2.963, 2.0], [7.398, 2.259, 4.393], [4.025, 3.839, 5.523], [1.255, 7.83, 4.115], [6.039, 0.584, 0.298], [5.322, 10.839, 7.103], [0.919, 1.782, 6.912], [6.163, 2.729, 7.067], [8.547, 0.82, 9.678]]}}, "structure_relaxed_by_dft": {"cubic_cell_side_angstrom": 11.049, "positions_angstrom": {"Al": [[5.549, 9.198, 4.372], [1.64, 2.996, 9.793], [8.98, 6.344, 8.911], [7.026, 4.786, 0.115], [2.197, 0.038, 8.268], [2.396, 3.759, 1.674], [8.506, 10.332, 4.945], [8.239, 4.552, 2.957]], "N": [[9.18, 4.853, 7.763], [2.325, 6.561, 9.549], [0.968, 0.081, 6.865], [4.371, 6.448, 0.36], [2.02, 0.045, 4.219], [1.946, 2.265, 2.608], [0.622, 4.336, 9.111], [3.958, 10.668, 8.081]], "O": [[2.624, 4.441, 5.997], [6.023, 2.364, 3.424], [8.576, 3.035, 3.685], [0.178, 9.444, 0.515], [5.275, 10.316, 5.638], [5.646, 7.578, 5.005], [8.15, 7.863, 8.594], [5.54, 4.216, 10.473], [1.215, 1.952, 0.101], [4.443, 8.263, 9.497], [7.05, 6.329, 0.813], [10.848, 0.52, 1.933], [0.548, 4.679, 4.201], [9.013, 2.293, 9.15], [10.215, 10.659, 4.768], [10.542, 6.764, 9.553], [1.884, 1.902, 8.333], [7.271, 9.468, 3.7], [2.094, 8.657, 3.014], [6.85, 3.453, 8.311], [8.115, 9.411, 6.369], [5.058, 10.553, 10.64], [10.744, 2.793, 7.14], [7.686, 0.758, 4.764], [4.66, 3.276, 6.903], [6.852, 0.001, 1.549], [1.316, 5.094, 1.777], [4.308, 4.025, 1.793], [2.862, 3.919, 10.895], [0.862, 8.835, 5.286], [8.281, 4.855, 9.997], [5.157, 6.566, 2.763], [9.478, 0.334, 10.872], [2.728, 8.533, 0.387], [8.917, 9.555, 1.692], [0.428, 5.482, 6.683], [5.201, 1.832, 0.934], [6.248, 8.584, 1.416], [1.862, 10.476, 9.843], [8.568, 10.622, 8.633], [2.1, 6.671, 4.871], [4.386, 9.873, 3.175], [0.099, 7.059, 3.25], [4.905, 4.95, 4.801], [9.712, 5.103, 2.253], [3.687, 2.528, 4.569], [7.287, 5.632, 3.91], [2.244, 10.811, 1.481], [6.205, 9.728, 8.191], [7.03, 3.814, 1.603], [6.988, 3.061, 5.744], [7.04, 1.099, 10.222], [6.14, 1.139, 7.335], [1.322, 2.257, 5.41]], "Si": [[5.809, 6.186, 4.213], [8.365, 3.747, 8.734], [0.111, 5.466, 2.813], [10.766, 4.348, 7.623], [7.886, 9.307, 7.934], [1.21, 1.217, 1.535], [4.813, 9.776, 9.241], [0.863, 5.956, 9.506], [10.065, 10.468, 1.003], [1.729, 9.743, 0.184], [7.332, 9.602, 2.067], [2.28, 1.767, 4.206], [3.381, 7.422, 10.424], [5.715, 7.033, 1.34], [0.679, 10.455, 5.299], [2.813, 10.09, 3.072], [4.255, 4.766, 0.157], [1.416, 5.31, 5.419], [5.649, 2.971, 2.006], [7.391, 2.253, 4.391], [4.021, 3.824, 5.52], [1.252, 7.814, 4.1], [6.02, 0.589, 0.307], [5.32, 10.835, 7.097], [0.913, 1.776, 6.898], [6.164, 2.728, 7.065], [8.536, 0.819, 9.668]]}}, "run_times": ["melt and quench on the learned potential PET-MAD-S 1.6 (with VASP's single points, to correct its pressure), 6 runs (97 to 102 atoms): 6,839 to 7,556 s each on 4 vCPUs (AMD EPYC).", "r²SCAN+rVV10 relaxation in VASP, 6 runs (97 to 102 atoms): 289 to 490 s each on 16 vCPUs (AMD EPYC).", "r²SCAN response to a field in VASP, 4 runs (97 to 102 atoms): 682 to 2,407 s each on 16 vCPUs (AMD EPYC, Intel Xeon).", "r²SCAN response to a field in VASP (again, by damped steps, as the Born charges had missed their sum rule), 2 runs (97 to 102 atoms): 2,057 to 2,524 s each on 16 vCPUs (AMD EPYC).", "r²SCAN+rVV10 force constants in VASP, 4 runs (97 to 102 atoms): 341 to 771 s each on 16 vCPUs (AMD EPYC, Intel Xeon).", "r²SCAN+rVV10 elastic constants in VASP, 6 runs (97 to 102 atoms): 564 to 1,112 s each on 16 vCPUs (AMD EPYC, Intel Xeon).", "HSE06 levels in VASP, 4 runs (97 to 102 atoms): 85 to 241 s each on 16 vCPUs (AMD EPYC, Intel Xeon).", "r²SCAN optical spectrum in VASP, 4 runs (97 to 102 atoms): 500 to 699 s each on 16 vCPUs (AMD EPYC)."]}